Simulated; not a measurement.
{"formula": "Ni(CO3)(O2)", "space_group": "P1", "property": "effective masses", "method": {"name": "r²SCAN+U+rVV10 without spin–orbit coupling or phonons, as the bare bands' conductivity masses, averaged over each edge's carriers at 300 K", "program": "The DFT code and BoltzTraP2 26.3.1", "known_error": "We have no test on magnets or on bands as narrow as its electrons' and holes', whose masses depend strongly on the functional and the U, and whose real carriers often hop as small polarons."}, "notes": ["A carrier's mass is the harmonic mean over directions.", "The distance to the next band is the least at one k-point, among the states within 0.1 eV of the edge.", "The moments are held in their order, which a real crystal may have lost at 300 K. Another order, even of nearly the same energy, can halve or double a heavy mass.", "Values are capped at 50 mₑ. A heavier mass is only rough, and the interpolation's noise can make it far too light.", "These masses can depend strongly on the U, and with the same U two codes differed by a quarter in one of our tests. Real carriers in such a crystal may hop as small polarons, which are left out.", "The remaining notes are on the crystal's structure and ground state.", "In our tests on oxides, the gap in r²SCAN with a U missed measured ones by 0.5 eV on average, and was about as often too wide as too narrow.", "r²SCAN+U+rVV10 can choose the wrong magnetic order, or give one to a crystal that really has none."], "caution": "Some of these results are doubtful; see the notes after them.", "structure": {"cell": {"a": 3.1, "b": 4.473, "c": 5.8, "alpha": 80.76, "beta": 82.14, "gamma": 86.7}, "sites": [["Ni", "1a", 0, 0, 0], ["C", "1a", 0.5798, 0.433, 0.096], ["O", "1a", 0.0431, 0.7013, 0.5702], ["O", "1a", 0.1497, 0.9183, 0.6466], ["O", "1a", 0.4975, 0.31, 0.9164], ["O", "1a", 0.492, 0.7194, 0.0993], ["O", "1a", 0.782, 0.2736, 0.2485]], "relaxed_in": "r²SCAN+U+rVV10 (U = 2.4 eV on Ni)", "starting_structure": "a calculated one from the Alexandria database"}, "values": {"electron_mass_mₑ": 21, "electron_masses_by_direction_mₑ": {"at 7° from b": 9.9, "at 10° from a": 24, "normal to the ab plane": "over 50"}, "electron_mass_within_layers_mₑ": 14, "electron_density_of_states_mass_mₑ": 15, "effective_density_of_conduction_states_at_300_K_per_cm3": 1.5e+21, "distance_to_the_next_conduction_band_of_its_spin_eV": 0.15, "hole_mass_mₑ": 4.0, "hole_masses_by_direction_mₑ": {"at 2° from b": 1.6, "along a": 9.6, "normal to the ab plane": "over 50"}, "hole_mass_within_layers_mₑ": 2.7, "hole_density_of_states_mass_mₑ": 8.3, "effective_density_of_valence_states_at_300_K_per_cm3": 5.9e+20, "distance_to_the_next_valence_band_of_its_spin_eV": 0.14}, "ground_state": {"method": "r²SCAN+U+rVV10", "program": "dft", "energy_above_hull_meV_per_atom": 144, "magnetic_order": "antiferromagnetic"}, "notes_on_the_results": {"notes": ["Electrons: 9.94 mₑ at 7° from b, 24.3 at 10° from a and 50000 normal to the ab plane, with a harmonic mean of 21.2. Within the layers the mass runs from 9.94 mₑ at 7° from b to 24.3 at 10° from a, with a harmonic mean of 14.1. Their density-of-states mass, with all bands and valleys, is 15.2 mₑ. At the edge's own wavevector, the next band of its spin lies 0.18 eV higher. Among the states within 0.1 eV of the edge, that vertical distance falls to about 0.15 eV.", "Holes: 1.56 mₑ at 2° from b, 9.55 along a and 2400 normal to the ab plane, with a harmonic mean of 4.01. Within the layers the mass runs from 1.56 mₑ at 2° from b to 9.55 along a, with a harmonic mean of 2.68. Their density-of-states mass, with all bands and valleys, is 8.25 mₑ. At the edge's own wavevector, the next band of its spin lies 0.44 eV lower. Among the states within 0.1 eV of the edge, that vertical distance falls to about 0.14 eV.", "The gap of these bands, 1.84 eV, is well under HSE06's, 3.34, but HSE06 can overstate the gaps of such compounds, so either may be the nearer.", "The magnetic cell is twice as large as the crystal's primitive cell. That folds the bands, so the next band can be the same one, brought from another wavevector.", "The remaining notes are on the crystal's structure and ground state.", "The crystal holds O₂ or O₃ units that are hardly reduced. They gain from oxygen's fitted energy without having reacted, so it looks more stable than it is."]}, "run_times": {"this_property": ["r²SCAN+U+rVV10 single point with band energies, 5 runs (14 atoms, 273 k-points, spin-polarised): from 47 s (bands at 320 k-points) to 84 s (bands at 190 k-points) on 16 vCPUs (Intel Xeon), summing to 5.2 min.", "r²SCAN+U+rVV10 single point with band energies (14 atoms, 273 k-points, bands at 1 k-point, spin-polarised): 1.7 min on 4 vCPUs (Intel Xeon).", "BoltzTraP2, band interpolation and Boltzmann transport (14 atoms, 8 bands, 714 irreducible k-points): 27 s on 4 vCPUs (AMD EPYC).", "Together these used 92 vCPU-minutes."]}}